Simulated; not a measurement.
{"formula": "SrBiMn2O6", "space_group": "Cm", "property": "magnetic ground state among collinear orders", "method": {"name": "r²SCAN+U (U = 1.7 eV on Mn)", "program": "dft", "known_error": "On oxides and halides with a U in our tests, it told rightly whether a magnet has a net moment or is an antiferromagnet in 158 of 184, missed measured ordered moments by 0.3 μB on average, and gave an order to 10 of 11 that really have none. Its competing phases and elements may have used any of our builds. Put on one zero, their energies agreed within 0.13 meV per atom in nine of ten, but about one magnetic run in fifty ended in another state."}, "notes": ["The moments are spins alone, and a site's is that within a sphere whose radius is about 0.4 of its atom's shortest bond.", "A label such as O1 counts that element's sites, in the structure's order.", "The values with spin–orbit coupling rest on a further run, with no atom moved and the spins started along c. All the others leave it out.", "The polarisation is averaged over about 0.1 eV."], "caution": "Some of these results are doubtful; see the notes after them.", "values": {"magnetic_order": "ferromagnetic", "kind_of_order_is_decided_in_this_method": true, "net_moment_μB_per_formula_unit": 7.0, "magnetisation_T": 0.7, "site_moments_μB": {"Mn": 3.12, "O1": -0.04, "O2": -0.03, "O3": -0.04, "O4": -0.04}, "spin_polarisation_at_fermi_level_percent": 100, "whole_band_gap_of_the_insulating_spin_eV": 3.34, "with_spin_orbit": {"sizes_of_spin_moments_μB": {"Mn": 3.12}, "net_spin_moment_μB_per_formula_unit": 6.99}, "without_it_on_the_same_k_points": {"sizes_of_spin_moments_μB": {"Mn": 3.12}, "net_spin_moment_μB_per_formula_unit": 7.0}, "list_of_orders": [{"order": "parallel spins", "energy_meV_per_magnetic_atom": 0}, {"order": "spins opposed in none of the Mn–Mn pairs at 3.79 Å, half at 3.86 Å, none at 3.91 Å and none at 3.94 Å", "energy_meV_per_magnetic_atom": 36}, {"order": "spins opposed in none of the Mn–Mn pairs at 3.79 Å, all at 3.86 Å, none at 3.91 Å and none at 3.94 Å", "energy_meV_per_magnetic_atom": 49}, {"order": "spins opposed in all of the Mn–Mn pairs at 3.79 Å, none at 3.86 Å, all at 3.91 Å and none at 3.94 Å", "energy_meV_per_magnetic_atom": 54}, {"order": "spins opposed in all of the Mn–Mn pairs at 3.79 Å, all at 3.86 Å, all at 3.91 Å and all at 3.94 Å", "energy_meV_per_magnetic_atom": 376}]}, "structure": {"cell": {"a": 7.772, "b": 7.717, "c": 5.488, "beta": 134.58}, "sites": [["Sr", "2a", 0, 0, 0], ["Bi", "2a", 0.4357, 0, 0.9473], ["Mn", "4b", 0.0086, 0.2541, 0.5051], ["O", "2a", 0.0192, 0, 0.5377], ["O", "2a", 0.542, 0, 0.5016], ["O", "4b", 0.2732, 0.2174, 0.5254], ["O", "4b", 0.2748, 0.2388, 0.0106]], "relaxed_in": "r²SCAN+U (U = 1.7 eV on Mn)", "starting_structure": "a calculated one from the Alexandria database"}, "ground_state": {"method": "r²SCAN+U", "program": "dft", "energy_above_hull_meV_per_atom": 10}, "notes_on_the_results": {"notes": ["By their coarse meshes of k-points, the list's energies can be several meV off.", "The pairs that O bridges at over 140° are Mn–O–Mn at 3.80 to 3.92 Å (164 to 172°).", "This is the lowest state found from 12 collinear starts. The list's distances and energies, per Mn, are from rougher runs with fewer k-points, on the structure relaxed from parallel spins. With the two compared states relaxed and with the full k-points, the best other state of short period (spins opposed in none of the pairs at 3.79 Å, all at 3.86 Å, none at 3.91 Å and none at 3.94 Å) lies 35 meV per Mn higher. An order that turns over less often, as with two layers up and two down, or unevenly, as with one spin in four, lies closer to parallel spins, at +32 meV per Mn with the full k-points, but isn't counted as the best other state. The list leaves out further states, from +92 up.", "The best other state, which lay at +49 meV per Mn in the rougher runs, has relaxed into a structure that differs from the ground state's by a strain of up to 2.4% and shifts of up to 0.04 Å. A start with parallel spins that is relaxed from there reaches no clearly lower form.", "The electrons with a U may settle in several states, and this is the lowest that a search found in this cell.", "It is a half-metal, with its gap in the minority spin.", "The crystal comes out as a metal with its U, which suits insulators: a U favours moments, and an order of charges or orbitals that would open a gap can be missed."]}}